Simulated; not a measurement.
{"formula": "Ti2NiRh5", "space_group": "Pbam", "property": "relaxed structure and formation energy", "method": {"name": "r²SCAN", "program": "dft", "known_error": "On alloys and other crystals with few anions or none in our tests, it missed measured formation enthalpies by 0.05 eV per atom and volumes by 1.5% on average. Its competing phases and elements may have used any of our builds. Put on one zero, their energies agreed within 0.13 meV per atom in nine of ten, but about one magnetic run in fifty ended in another state."}, "notes": ["A learned potential took the relaxation's first steps, and DFT finished it. No distortion of lower symmetry was looked for, except any that an order of spins or orbitals brings, so the crystal may be unstable against one.", "The hull is built from a list of measured and predicted phases of these elements, in the same method. Most of those were relaxed by a learned potential and then loosely by DFT, which in a few left the potential's cell as it was.", "In our tests the cohesive energies of 22 transition metals missed by 0.4 eV per atom on average, and a compound carries its elements' errors in proportion.", "The states at the Fermi level are averaged over about 0.1 eV.", "A label such as Rh1 counts that element's sites, in the structure's order.", "The formation energy is relative to ω-Ti (lower in r²SCAN than its usual form), ferromagnetic fcc Ni and fcc Rh.", "Our list of phases has no other structure of this formula, so none was compared."], "structure": {"cell": {"a": 5.335, "b": 10.645, "c": 3.818}, "sites": [["Ti", "4g", 0.2383, 0.3738, 0], ["Ni", "2b", 0, 0, 0.5], ["Rh", "2d", 0, 0.5, 0.5], ["Rh", "4g", 0.2313, 0.1204, 0], ["Rh", "4h", 0.0177, 0.752, 0.5]], "relaxed_in": "r²SCAN", "before_relaxation": {"source": "a calculated one from the Alexandria database", "space_group": "Pbam", "cell": {"a": 5.398, "b": 10.774, "c": 3.846}, "sites": [["Ti", "4g", 0.239, 0.374, 0], ["Ni", "2b", 0, 0, 0.5], ["Rh", "2d", 0, 0.5, 0.5], ["Rh", "4g", 0.232, 0.1207, 0], ["Rh", "4h", 0.0167, 0.7517, 0.5]]}}, "values": {"formation_energy_eV_per_atom": -0.64, "energy_above_hull_meV_per_atom": 3, "cohesive_energy_eV_per_atom": 5.79, "band_gap_eV": 0.0, "states_at_fermi_level_per_eV_per_atom": 0.69, "unenhanced_sommerfeld_coefficient_mJ_per_K2_per_mol_of_atoms": 1.62, "density_g_per_cm3": 10.25, "volume_Å3_per_atom": 13.55, "magnetic_order": "none", "dimensions_of_bonding": 3, "is_polar": false, "nearest_neighbours_Å": {"Ni–Rh": 2.61, "Ti–Rh": 2.63}, "neighbours": {"Ti": "10 Rh at 2.63 to 2.71 Å and 2 Ni at 2.72 Å [cuboctahedron]", "Ni": "8 Rh (4 at 2.61, 2 at 2.64 and 2 at 2.67 Å) and 4 Ti at 2.72 Å [cuboctahedron]", "Rh1": "4 Ti at 2.66 Å, 2 Ni at 2.67 Å and 6 Rh (2 at 2.68 and 4 at 2.71 Å) [cuboctahedron]", "Rh2": "2 Ni at 2.61 Å, 4 Ti (2 at 2.63, 1 at 2.70 and 1 at 2.71 Å) and 6 Rh (2 at 2.69, 2 at 2.71 and 2 at 2.72 Å) [cuboctahedron]", "Rh3": "1 Ni at 2.64 Å, 4 Ti (2 at 2.65 and 2 at 2.70 Å) and 7 Rh at 2.67 to 2.72 Å [cuboctahedron]"}, "shortest_distances_of_other_pairs_Å": {"Ti–Ti": 3.7, "Ni–Ni": 3.82}, "lowest_mixture_of_other_formulas": [{"formula": "TiRh3", "space_group": "Pm-3m", "share_of_atoms": 0.75, "formation_energy_eV_per_atom": -0.671, "structure_is_from": "the Materials Project"}, {"formula": "TiNi2Rh", "space_group": "P4/mmm", "share_of_atoms": 0.25, "formation_energy_eV_per_atom": -0.556, "structure_is_from": "Alexandria"}], "energy_above_that_mixture_meV_per_atom": 3}, "notes_on_the_results": {"notes": ["The relaxed crystal is itself among the listed phases, one from Alexandria.", "No lower state came from starting with parallel or opposed spins."]}, "run_times": {"relaxation_and_ground_state": ["The learned potential PET-OMat, first guess at the structure, which DFT may not use (16 atoms): 13 s on 4 vCPUs (AMD EPYC).", "r²SCAN single point, 13 runs: from 9 s (16 atoms, 140 k-points, light settings) to 2.8 min (32 atoms, 84 k-points, spin-polarised, light settings) on 4 vCPUs, summing to 13 min.", "r²SCAN single point (16 atoms, 140 k-points, spin-polarised, light settings): 12 s on 16 vCPUs (AMD EPYC).", "r²SCAN relaxation (16 atoms, 180 k-points, 5 steps): 25 s on 4 vCPUs (Intel Xeon 6975P-C).", "r²SCAN relaxation (16 atoms, 420 k-points, 4 steps): 23 s on 16 vCPUs (AMD EPYC).", "r²SCAN single point with band energies (16 atoms, 216 k-points, bands at 202 k-points): 55 s on 4 vCPUs (Intel Xeon Platinum 8488C).", "Together these used 68 vCPU-minutes."]}}